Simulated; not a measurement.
{"formula": "TiNiSn", "space_group": "F-43m", "property": "sound speeds, the Debye temperature, and rough estimates of the thermal conductivity", "method": {"name": "Christoffel's equation for sound, starting from the crystal as relaxed in optB86b-vdW", "program": "VASP 6.6.1", "run_in": "optB86b-vdW", "by_quantity": ["Debye temperature, longitudinal speed of sound, transverse speed of sound: optB86b-vdW, from the elastic constants"], "in_general": "The elastic constants, from strained cells in the ground state's own method, give the speeds and the Debye temperature. Cahill's model gives the conductivity of a glass, and Slack's formula a rough one for the crystal, with no scattering calculated and the anharmonicity guessed from Poisson's ratio. In our test on 51 measured crystals, with r²SCAN's elastic constants, Slack's was typically off by a factor of 2.6, either way. The ground state's own program gives the stresses. Our own scripts fit the elastic constants to them, and apply the published formulas."}, "values": {"longitudinal_sound_speed_of_a_polycrystal_in_km/s": 5.58, "shear_sound_speed_of_a_polycrystal_in_km/s": 3.12, "Debye_mean_of_the_sound_speeds_in_km/s": 3.47, "highest_sound_speed_in_any_direction_in_km/s": 5.65, "lowest_sound_speed_in_any_direction_in_km/s": 3.05, "acoustic_impedance_of_a_polycrystal_in_MRayl": 40.5, "Debye_temperature_from_the_elastic_constants_in_K": 400, "least_lattice_thermal_conductivity_at_300_K_by_Cahill's_model_in_W/(m_K)": 0.88, "lattice_thermal_conductivity_at_300_K_by_Slack's_formula_in_W/(m_K)": 24.1}, "structure": {"cell": {"a": 5.906}, "sites": [["Ti", "4a", 0, 0, 0], ["Ni", "4c", 0.25, 0.25, 0.25], ["Sn", "4b", 0.5, 0.5, 0.5]], "relaxed_in": "optB86b-vdW", "starting_structure": "a calculated one from the Materials Project"}, "notes_on_the_results": {"notes": ["Sound, from the elastic constants by VASP's optB86b-vdW: in a polycrystal 5.58 km/s lengthwise and 3.12 in shear, from a bulk modulus of 132 GPa, a shear modulus of 70.6 GPa and a density of 7.26 g/cm³. Its acoustic impedance is 40.5 MRayl.", "The three waves' speeds in km/s are 5.65, 3.05 and 3.05 along a. Over all directions they range from 3.05 to 5.65.", "Debye temperature: 400 K, from a mean speed of 3.47 km/s, which is over the single crystal's directions and weights the slowest waves most.", "Cahill's model gives 0.88 W/(m K) at 300 K for the conductivity that its lattice would have as a glass, which is roughly the least that it could have.", "Slack's formula gives 24 W/(m K) at 300 K, for 3 atoms in the primitive cell and a Grüneisen parameter of 1.62, which is only guessed from Poisson's ratio, 0.27. No scattering of phonons was calculated."]}, "run_times": {"this_calculation": ["The learned potential PET-OMat, finite-difference Hessian to precondition DFT's relaxation, 2 runs (3 atoms): 9 to 11 s each on 4 vCPUs (AMD EPYC).", "VASP, optB86b-vdW relaxation in a fixed cell for the elastic constants, 2 runs (3 atoms, 18×18×18 k-mesh, 2 steps): 6.0 min each on 16 vCPUs (Intel Xeon).", "Together these used 3.2 vCPU-hours."]}}